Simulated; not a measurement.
{"subject": "Diffusion of one Y adatom on Au(100)", "series": ["Adatoms on Au(100), in which the adatom changes", "Y adatoms on metals' fcc (100) faces, in which the substrate's metal changes"], "substrate": "The cell has Au₈₀ and one adatom, in 11.60 × 11.60 Å at 90°, and is 23.7 Å high. It was cut from the fcc crystal (a = 4.101 Å in r²SCAN+rVV10), with close-packed rows along x, and its lowest 32 atoms are held. The clean slab was relaxed in each semilocal method, also from one random shake, which found nothing lower by over 0.02 eV. No other reconstruction was tried, whatever the real face does.", "method": {"r²SCAN+rVV10": "Plane-wave PAW in the DFT code, with a cutoff of 450 eV (the middle of a smooth one), 3 × 3 k-points centred on Γ, Gaussian smearing of 0.15 eV extrapolated to zero, and a dipole correction. Sites and saddles were run without spin, unless a test of each found a lower magnetic state. Each site and saddle is converged to 0.03 eV/Å on DFT's own forces, and each saddle's DFT curvature along its path is negative or nearly zero, unless a doubt says otherwise. Forces had an SCF tolerance of 1e-6 eV an atom, which is looser than the default. Each energy had the default, and the program's search for lower electronic states.", "PBEsol": "Converged in the same way at its own lattice constant (-0.4%), with a cutoff of 420 eV. Its points began at r²SCAN+rVV10's, and it had no search of its own for other sites or paths.", "RPBE": "Converged in the same way at its own lattice constant (+2.4%), with a cutoff of 420 eV. Its points began at r²SCAN+rVV10's, and it had no search of its own for other sites or paths.", "search": "The learned potential PET-MAD-S v1.6.0 and then PET-OMAD-S v1.0.0, corrected to this case's 14 r²SCAN+rVV10 points, proposed the structures. From 5 unlike places it found 1 site and traced 1 path between sites, and 2 exchanges with one surface atom, of which DFT followed the lowest if it came within about 0.6 eV of the hops. Every energy here is DFT's, but which sites a saddle joins, and the stability of each point in other directions, rest on that corrected potential.", "left_out": "The energies have no zero-point or thermal part, and no spin–orbit coupling. The cell is neutral, and the surface has no defects but those named."}, "known_errors": ["Against 87 measured barriers on flat faces, mostly of metals, r²SCAN+rVV10's median error is 26% (0.08 eV), more often too high than too low, which misses our mark of 20%. Between cases that share an adatom or a substrate and differ by over 0.1 eV, it has the right order in 169 of 186 pairs, with a mean error of 47% of the mean difference. The measurements have errors too, and those of different laboratories sometimes differ severalfold. On the 67 that all three have, the median errors are 25% in r²SCAN+rVV10, 26% in PBEsol and 19% in RPBE.", "Against 26 measured adsorption energies of metal atoms, nearly all on metals, r²SCAN+rVV10's median error is 26% (0.53 eV; always guessing the measured median gives 15%), and it binds too strongly in 21. That misses our mark of 10%.", "A harder search from other starts, begun on another potential, was made for 24 random cases of this sort. It changed none of 31 barriers by over 0.03 eV, and 2 more had a value in only one of the searches. Rearranged structures are only met by chance, and it met one over 0.1 eV below the usual search's lowest in 1 of those cases. In one its lowest site was 1.6 eV (20%) higher.", "In 15 random cases on flat metals, two more layers with a finer k-mesh and more vacuum changed barriers by a mean of 0.01 eV (2% of their mean size) and at most 0.03 eV, and adsorption energies by a mean of 0.04 eV (1% or less of their mean size) and at most 0.14 eV. In 1 case the larger cell gave no barrier. In one more the two cells' lowest sites were unlike structures, 2.8 eV apart.", "In 11 random cases on flat metals, a wider cell changed barriers by a mean of 0.01 eV (3% of their mean size) and at most 0.07 eV, and adsorption energies by a mean of 0.04 eV (1% of their mean size) and at most 0.11 eV. In one more the two cells' lowest sites were unlike structures, 1.1 eV apart."], "meanings": "An adsorption energy is from the clean slab and the free atom, and is negative where the atom binds. A barrier for hopping is the highest saddle on the lowest route that was found from the adatom's lowest site to a copy of it, less that site's energy. A structure counts as rearranged, and not as a site, if an atom of the slab has left its place, or if the adatom lies over 2 Å below where it would touch the slab from above (by covalent radii). In an exchange the adatom takes a surface atom's place, and that atom becomes the adatom. Its barrier also counts from the lowest site.", "doubts": ["Some of these results are doubtful; see the notes after them."], "energies_eV": {"barrier for hopping, in the easiest direction": {"r²SCAN+rVV10": 0.763, "PBEsol": 0.798, "RPBE": 0.693}, "barrier for exchange with a surface atom": {"r²SCAN+rVV10": 0.088, "PBEsol": 0.164, "RPBE": 0.024}, "adsorption energy": {"r²SCAN+rVV10": -5.587, "PBEsol": -5.845, "RPBE": -4.732}, "energy after an exchange, from the adatom's lowest site": {"r²SCAN+rVV10": -1.216}, "adsorption energy in the rearranged structure": {"r²SCAN+rVV10": -6.803}}, "agreement_between_methods": ["The barrier for hopping spans 0.105 eV among these 3 methods, or 14% of their mean size.", "The adsorption energy spans 1.113 eV among these 3 methods, or 21% of their mean size.", "Of the easiest hop and exchange, exchange is lower in r²SCAN+rVV10, PBEsol and RPBE.", "They agree on the sign of each energy that more than one of them gives."], "rates_per_second": {"about": "At 25, 100, 250 and 400 °C, for crossing one copy of that saddle from the site that its barrier counts from, by transition-state theory with no tunnelling or recrossing. Every method takes r²SCAN+rVV10's prefactors, which treat the adatom alone, on a held slab, as a quantum harmonic oscillator. The prefactors haven't been checked against measurements, and an error of 0.1 eV in a barrier changes a rate 49-fold at 25 °C and 5.6-fold at 400 °C.", "hopping, in the easiest direction": {"prefactor": "2.6e12, 2.6e12, 2.6e12, 2.6e12 (from vibrations of 3.6, 3.6 and 4.6 THz at the site, and 4.5 and 5.2 THz across the saddle)", "r²SCAN+rVV10": "3.3e-1, 1.3e2, 1.2e5, 5.1e6", "PBEsol": "8.6e-2, 4.4e1, 5.4e4, 2.8e6", "RPBE": "5.1e0, 1.2e3, 5.6e5, 1.7e7", "fastest_over_slowest": "60, 26, 10, 6.1"}, "exchange with a surface atom": {"prefactor": "2.6e12, 2.6e12, 2.6e12, 2.6e12 (assumed to be that for hopping in the easiest direction, so these rates may be tenfold off or more)", "note": "The barrier is under 3 kT from 25 °C in RPBE, and from 100 °C in r²SCAN+rVV10, and from 400 °C in PBEsol. The motion is then no longer by separate hops, and the rate is only a scale.", "r²SCAN+rVV10": "8.6e10, 1.7e11, 3.7e11, 5.8e11", "PBEsol": "4.5e9, 1.6e10, 6.9e10, 1.6e11", "RPBE": "1.0e12, 1.3e12, 1.5e12, 1.7e12", "fastest_over_slowest": "2.3e2, 78, 22, 11"}}, "routes_in_r²SCAN+rVV10": {"barrier for hopping, in the easiest direction": "Routes of this height span the whole plane. On the corrected potential one of them has 1 move, of 2.9 Å, and advances by (2.9, 0.0) Å.", "barrier for exchange with a surface atom": "On the corrected potential the Au atom that is pushed out ends 4.3 Å from where the adatom was."}, "sites_and_saddles_in_r²SCAN+rVV10": {"lowest site": {"place": "a fourfold hollow", "nearest_neighbours_A": "3 Au at 2.75, 1 Au at 2.76", "height_over_the_clean_slab's_outermost_atom_A": 1.65, "most_displaced_atom_of_the_slab": "Au, by 0.24 Å", "adatom's_Bader_charge_e": 1.76, "adatom's_Hirshfeld_moment_muB": 0.0, "change_in_the_work_function_eV": -1.17, "atoms_around_the_adatom_A": "Y 0.00 0.00 0.00; Au 1.60 -1.61 -1.56; Au 1.60 1.61 -1.56; Au -1.61 -1.60 -1.56; Au -1.61 1.61 -1.56; Au -0.01 0.00 -3.48"}, "saddle of the hop": {"energy_over_the_lowest_site_eV": 0.763, "place": "a bridge", "nearest_neighbours_A": "2 Au at 2.59", "height_over_the_clean_slab's_outermost_atom_A": 1.69, "most_displaced_atom_of_the_slab": "Au, by 0.40 Å", "adatom's_Bader_charge_e": 1.75, "adatom's_Hirshfeld_moment_muB": 0.0, "change_in_the_work_function_eV": -1.23, "adatom's_rough_share_of_the_motion_along_the_path": 0.88, "atoms_around_the_adatom_A": "Y 0.00 0.00 0.00; Au 0.00 -1.81 -1.85; Au 0.00 1.82 -1.85; Au 2.79 -1.42 -1.55; Au -2.79 -1.42 -1.55; Au -2.79 1.42 -1.55; Au 2.79 1.42 -1.55; Au 1.42 0.00 -3.70; Au -1.42 0.00 -3.70"}, "saddle of the exchange": {"energy_over_the_lowest_site_eV": 0.088, "nearest_neighbours_A": "1 Au at 2.70, 2 Au at 2.73, 1 Au at 2.86", "height_over_the_clean_slab's_outermost_atom_A": 1.46, "most_displaced_atom_of_the_slab": "Au, by 0.96 Å, with its neighbours 2 Au at 2.66, 1 Y at 2.70 Å", "adatom's_Bader_charge_e": 1.79, "adatom's_Hirshfeld_moment_muB": 0.0, "change_in_the_work_function_eV": -0.97, "adatom's_rough_share_of_the_motion_along_the_path": 0.12, "atoms_around_the_adatom_A": "Y 0.00 0.00 0.00; Au -1.78 -1.78 -0.96; Au 1.87 -1.39 -1.44; Au -1.39 1.87 -1.44; Au 1.77 1.77 -1.39; Au 0.19 0.19 -3.24"}, "end of the exchange": {"energy_over_the_lowest_site_eV": -1.216, "nearest_neighbours_A": "1 Au at 2.81, 2 Au at 2.93, 1 Au at 3.04, 2 Au at 3.05, 2 Au at 3.07, 1 Au at 3.12", "height_over_the_clean_slab's_outermost_atom_A": 0.33, "most_displaced_atom_of_the_slab": "Au, by 2.91 Å, with its neighbours 1 Au at 2.73, 2 Au at 2.78, 1 Y at 2.81 Å", "place": "in the place of the atom that it pushed out", "adatom's_Bader_charge_e": 1.91, "adatom's_Hirshfeld_moment_muB": 0.0, "change_in_the_work_function_eV": -0.25, "atoms_around_the_adatom_A": "Y 0.00 0.00 0.00; Au -1.67 -1.67 1.52; Au -0.09 2.91 -0.33; Au 2.91 -0.09 -0.33; Au 1.35 1.35 -2.36; Au 1.32 -1.50 -2.30; Au -1.50 1.32 -2.30; Au -0.03 -3.06 -0.23; Au -3.06 -0.03 -0.23; Au -1.51 -1.51 -2.28; Au 2.77 2.77 -0.33; Au -2.95 2.82 -0.32; Au 2.82 -2.95 -0.31"}}, "clean_surface": {"work_function_eV": {"r²SCAN+rVV10": 5.12, "PBEsol": 5.16, "RPBE": 4.89}, "top_layer's_d_band_centre_from_the_Fermi_level_eV": {"r²SCAN+rVV10": {"Au": -3.55}}}, "free_atom": {"moment_muB": {"r²SCAN+rVV10": 1.0, "PBEsol": 1.0, "RPBE": 1.0}}, "notes_on_the_results": {"doubts": ["The search met a structure in which the atom has gone beneath the surface, or displaced or reacted with its atoms, and which is 1.22 eV lower in r²SCAN+rVV10. So any barriers are those of a metastable adatom. In r²SCAN+rVV10 that structure is the exchange's end."]}, "run_times": ["r²SCAN+rVV10 relaxation of a bulk metal in the DFT code (1 atoms): 8 s on 8 vCPUs (AMD EPYC).", "r²SCAN+rVV10 relaxation of a clean slab (80 atoms): 464 s on 16 vCPUs (AMD EPYC).", "search for sites and paths on the learned potential PET-MAD-S v1.6.0 (81 atoms): 152 s on 8 vCPUs (Intel Xeon).", "r²SCAN+rVV10 single points that steer the search in the DFT code, 4 runs (81 atoms): 10 to 20 s each on one H100.", "search for sites and paths on the learned potential PET-OMAD-S v1.0.0, corrected to the DFT points so far, 3 runs (81 atoms): 84 to 129 s each on 8 vCPUs (AMD EPYC, Intel Xeon).", "r²SCAN+rVV10 points that settle a minimum, and its search for lower states, in the DFT code, 2 runs (81 atoms): 42 to 71 s each on one H100.", "r²SCAN+rVV10 points that settle a saddle, and its search for lower states, in the DFT code, 2 runs (81 atoms): 45 to 57 s each on one H100.", "r²SCAN+rVV10 single point of a clean slab, with the search for lower states, in the DFT code (80 atoms): 709 s on 16 vCPUs (Intel Xeon).", "r²SCAN+rVV10 states of a free atom in the DFT code (1 atoms): 132 s on 8 vCPUs (Intel Xeon).", "r²SCAN+rVV10 single points for the adatom's vibrations in the DFT code, 2 runs (81 atoms): 26 to 27 s each on one H100.", "PBEsol relaxation of a bulk metal in the DFT code (1 atoms): 7 s on 8 vCPUs (AMD EPYC).", "PBEsol relaxation of a clean slab, 2 runs (80 atoms): 29 to 380 s each on 16 vCPUs (AMD EPYC, Intel Xeon).", "PBEsol single point of a clean slab, with the search for lower states, in the DFT code (80 atoms): 315 s on 16 vCPUs (Intel Xeon).", "PBEsol states of a free atom in the DFT code (1 atoms): 35 s on 8 vCPUs (Intel Xeon).", "PBEsol points that settle a minimum, and its search for lower states, in the DFT code (81 atoms): 28 s on one H100.", "PBEsol points that settle a saddle, and its search for lower states, in the DFT code, 2 runs (81 atoms): 42 to 45 s each on one H100.", "RPBE relaxation of a bulk metal in the DFT code (1 atoms): 7 s on 8 vCPUs (AMD EPYC).", "RPBE relaxation of a clean slab, 2 runs (80 atoms): 28 to 1,158 s each on 16 vCPUs (AMD EPYC, Intel Xeon).", "RPBE single point of a clean slab, with the search for lower states, in the DFT code (80 atoms): 595 s on 16 vCPUs (Intel Xeon).", "RPBE states of a free atom in the DFT code (1 atoms): 20 s on 8 vCPUs (AMD EPYC).", "RPBE points that settle a minimum, and its search for lower states, in the DFT code (81 atoms): 65 s on one H100.", "RPBE points that settle a saddle, and its search for lower states, in the DFT code, 2 runs (81 atoms): 46 to 47 s each on one H100."]}